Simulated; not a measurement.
{"formula": "Mg8Ag2Al", "space_group": "Imm2", "property": "optical response and colour of a metal", "method": {"name": "r²SCAN", "program": "dft", "known_error": "In our tests on 21 metals, its reflectance near 633 nm missed the measured one by 4 percentage points in the median, but by 19 to 28 in copper, TiN and AuAl₂, and in an earlier test by 38 in VN."}, "notes": ["The spectrum is that of independent particles, without local fields or spin–orbit coupling. The free electrons' damping isn't calculated, but taken as 0.1 eV. The transitions between bands are smeared by 0.1 eV, and their lifetimes, which would smooth peaks and dips, are left out.", "A reflectance is a flat surface's at normal incidence, and the colour is that of its mirror reflection in daylight. They and ε are means over polarisations. The film is free-standing and has that mean ε, and the sunlight is AM1.5G. The sphere is far smaller than the wavelength, and a value for a range is a mean over photon energy.", "The lowest plasmon is taken as the first energy at which ε₁ rises through zero with an ε₂ under 2, or under 5 if that zero is sharp. The strongest peak of energy loss can lie far higher. Over 8 eV ε₁ often grazes zero, so the plasmon can be many eV wide, and another zero could have counted. Its energy hasn't been tested against measurement."], "values": {"unscreened_plasma_energy_of_free_electrons_eV": 5.51, "least_unscreened_plasma_energy_over_polarisations_eV": 4.98, "polarisation_of_plasmon_and_onset": "along a", "lowest_plasmon_eV": 10.72, "interband_onset_eV": null, "reflectance_percent": {"450 nm": 83, "550 nm": 82, "633 nm": 82, "650 nm": 82}, "permittivity_at_633_nm": {"ε1": -29, "ε2": 21}, "interband_ε2": {"0.5 eV": 130, "0.75 eV": 57, "1 eV": 49, "1.25 eV": 58, "1.5 eV": 50, "2 eV": 20, "3 eV": 5.4, "5 eV": 1.1}, "plasmonic_quality_−ε1/ε2_at_633_nm": 1.4, "colour_CIELAB": {"L*": 93, "a*": 0, "b*": -1, "C*": 1}, "sunlight_absorbed_by_an_opaque_piece_percent": 20, "daylight_through_a_10_nm_film_percent": 17, "width_of_hyperbolic_range_eV": 0.0, "absorption_of_a_small_sphere_in_water_um2_per_um3": {"400 to 700 nm": 7.6, "700 to 1350 nm": 2.3}, "mean_interband_ε2_from_800_to_2500_nm": 62}, "structure": {"cell": {"a": 4.679, "b": 14.099, "c": 6.856}, "sites": [["Mg", "2a", 0, 0, 0], ["Mg", "2b", 0, 0.5, 0.1994], ["Mg", "4d", 0, 0.1626, 0.6738], ["Mg", "4d", 0, 0.2031, 0.1394], ["Mg", "4d", 0, 0.3843, 0.8362], ["Ag", "4d", 0, 0.3417, 0.4351], ["Al", "2a", 0, 0, 0.4171]], "relaxed_in": "r²SCAN", "starting_structure": "a calculated one from the Alexandria database"}, "ground_state": {"method": "r²SCAN", "program": "dft", "energy_above_hull_meV_per_atom": 44, "magnetic_order": "none"}, "notes_on_the_results": {"notes": ["The free electrons' plasma energy is 5.51 eV (6.1 along a, 5.4 along b and 5.0 along c). The plasmon is given for light polarised along a, where the crystal conducts best. With the transitions between bands, the lowest plasmon lies at 10.72 eV, where that polarisation's ε₁ rises through zero and ε₂, with the free electrons' part, is 0.45.", "For light polarised along a, the ε₂ of the transitions between bands is already over 1 at 0.3 eV, the lowest energy that is looked at, so no onset is given. A clear window, in which it stays under 1 just above the plasmon, is looked for only where the plasmon lies under 5 eV.", "The absorption of a small sphere of it in water has no strong, clear peak between 0.5 and 5 eV, but rises to 423 μm² per μm³ by 5 eV. The sphere's plasmon needs ε₁ near −3.5 and a small ε₂."]}, "run_times": {"this_property": ["r²SCAN single point with independent-particle optics (11 atoms, 243 k-points, 128 bands, k·p interpolation between the k-points): 2.0 min on 4 vCPUs (AMD EPYC)."]}}